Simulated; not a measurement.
{"fragment": "NH", "formula": "HN", "face": "Al₃Ta(110)", "about": "Part of a network of reactions for the thermal atomic layer deposition of Al3Ta on itself. The slab was cut from the crystal at rev-vdW-DF2's lattice (a = 3.846, c = 8.550 Å), and is 8.1 Å thick, with its lowest 57% of atoms held and Al outermost. In rev-vdW-DF2 it had the lowest surface energy of 23 endings of 9 low-index faces that aren't polar, each in its smallest cell, at chemical potentials midway between those of the film's equilibria with its two neighbouring solids. In rev-vdW-DF2's tests of this slab with Cl, CO and an adatom, a finer k-mesh than the energies' moved an energy of adsorption by up to 0.01 eV (0.7%), a wider cell (where the site was the same) by 0.01 eV (0.6%), and more held layers by 0.04 eV (2.3%), where the percentages are of those energies' mean size.", "method": "Plane-wave PAW DFT. rev-vdW-DF2 made the structures and vibrations, from starts that learned potentials proposed, and r²SCAN+rVV10, optB88-vdW and RPBE are single points on those structures. optB88-vdW is close kin to rev-vdW-DF2, so their agreement shows little, and RPBE has no dispersion, so it binds large fragments too weakly. A star marks what is adsorbed. Each fragment is alone in its cell on a clean face, where a film that grows is crowded and rough. Energies are electronic, with no zero-point energy unless they say so. The slab is Al66Ta18, with its lowest 48 atoms held, in a cell of 1.40 nm² by 22.5 Å, with a dipole correction. Its k-mesh is 2×2 shifted for structures and 3×3 for energies, which are extrapolated from a Gaussian smearing of 0.2 eV. Each energy had a search for lower electronic states. rev-vdW-DF2's also tested for a magnet, and the other methods have spin only where it found one. Free molecules and solids were relaxed in rev-vdW-DF2 too, in cells and meshes of their own, and each method has one cutoff for them and the slab. Atoms count as bonded within 1.22 times the sum of their covalent radii plus 0.1 Å, and hollows of different stacking aren't told apart. Wavenumbers are with the slab held still, so by the reduced mass the stretch of a bond to one of its atoms is too low, by up to about half where that atom is much the lighter.", "search": "The learned potential PET-MAD relaxed 32 starts, which were made by docking it at random sites. It then tried 16 changes to the lowest. Another learned potential relaxed 48 more starts. DFT relaxed 2 of the proposed structures.", "known_errors": ["Against 9 binding energies of H, O and small molecules on Ru, Rh and Ir, derived from measurements, the mean absolute error was 0.33 eV (29% of the mean size) in rev-vdW-DF2, 0.49 (43%) in r²SCAN+rVV10, 0.33 (29%) in optB88-vdW and 0.29 (25%) in RPBE. In rev-vdW-DF2, all of them were too strong. RPBE's error is mostly that of NH₃ and two alkanes, which it binds too weakly or not at all. In rev-vdW-DF2, 7 differences between them of over 0.2 eV (0.61 on average) were 25% off, and 100% had the right sign. So rev-vdW-DF2 missed our pass mark (0.2 eV and 25%, with differences under 50% off and 85% right in sign). Trends between faces are barely tested. No measured case had a halogen, a precursor or a large ligand, or was on Mo or a compound.", "A random 75 early fragments were searched again, about three times as hard and from another seed. In rev-vdW-DF2 that found a state over 0.1 eV lower (3% of a mean formation energy) in 6 of them, by at most 0.8 eV. The larger ones among them had had about 50 to 65 starts on PET-MAD, where later ones have 112."], "formation_energy_eV": {"reaction": "NH3(g) → NH* + H2(g)", "rev-vdW-DF2": -0.91, "r²SCAN+rVV10": -0.91, "optB88-vdW": -1.03, "RPBE": -0.43, "range": "0.60 eV, 73% of their mean size (0.12 eV without RPBE)", "signs": "agree"}, "in_rev-vdW-DF2": {"bonded": "N to 2 Al and 1 Ta", "bonds_to_the_slab_Å": {"N1–Al(s)": [1.86, 1.86], "N1–Ta(s)": [2.38]}, "own_bonds_Å": {"N1–H2": 1.02}, "bader_charge_e": -1.52, "bader_charges_e": {"N1": -1.89, "H2": 0.37}, "work_function_eV": {"clean": 4.01, "with_it": 3.87}, "d_band_centre_of_the_bonded_atoms_when_clean_eV": 0.47, "largest_move_of_a_slab_atom_Å": 0.18, "wavenumbers_cm-1": "277 507 576 649 828 3443", "poses_and_their_eV_above_it_on_the_structures_mesh": [["N to 2 Al and 1 Ta", 0.0], ["N to 3 Al", 0.5]], "structure_Å": "N1 0.00 0.00 0.76; H2 0.00 -0.55 1.62; Ta(s) 0.00 -1.36 -1.20; Al(s) -1.51 0.81 0.05; Al(s) 1.51 0.81 0.05"}, "run_times": ["a search for a fragment's poses with the learned potential PET-MAD (86 atoms): 121 s on 16 vCPUs (AMD EPYC).", "relaxations with a learned potential, and not DFT (86 atoms): 6 s on one shared H100.", "rev-vdW-DF2 relaxation of a slab, 3 runs (84 to 86 atoms): 35 to 68 s each on 16 vCPUs (AMD EPYC).", "rev-vdW-DF2 single point on a slab, with a search for lower electronic states, 3 runs (84 to 86 atoms): 15 to 548 s each on 16 vCPUs (AMD EPYC, Intel Xeon).", "r²SCAN+rVV10 single point on a slab, with a search for lower electronic states, 2 runs (84 to 86 atoms): 89 to 262 s each on 16 vCPUs (AMD EPYC, Intel Xeon).", "optB88-vdW single point on a slab, with a search for lower electronic states, 2 runs (84 to 86 atoms): 43 to 114 s each on 16 vCPUs (AMD EPYC, Intel Xeon).", "RPBE single point on a slab, with a search for lower electronic states, 2 runs (84 to 86 atoms): 25 to 51 s each on 16 vCPUs (AMD EPYC, Intel Xeon).", "rev-vdW-DF2 force constants of an adsorbate by finite differences in the DFT code (86 atoms): 154 s on 16 vCPUs (AMD EPYC)."]}